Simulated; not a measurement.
{"material": "bilayer CrCu₂S₄", "family": "van der Waals bilayers", "design": {"layer": "CrCu2S4"}, "joint": "bilayer CrCu₂S₄", "method": "Two layers in vacuum, at 0 K, with their atoms and lattice relaxed in r²SCAN+rVV10 (PAW, 500 eV, and 700 eV for the lattice). They are also pressed up to 1.2 Å closer and relaxed again, and the lower minimum is kept. Stiffnesses are those between the layers' centres of mass, with each plane of atoms free to move as a whole, and that for shear is the mean of two directions. The parted layers keep the joint's lattice. Where a crystal has two unlike gaps that alternate, only one is calculated. Band gaps are found on a k-mesh, where any spin–orbit shift is r²SCAN's, and any shift to HSE06 is interpolated from a mesh that may be coarser. Energies and forces have no spin–orbit coupling or dipole correction. No other stacking, magnetic order or charge-density wave is sought.", "check_against_measurements": {"summary": "Against the shear modes of few-layer graphene, hBN and 18 stacks of chalcogenides, measured by Raman scattering or pump and probe, the mean shear stiffness was 38% off in a change between two of them, and it met the check's bar only without Bi₂Te₃ (Zhao et al., 2014), which had been set aside beforehand. It was too low in every case, and by 26 to 62% in the tellurides, among them MnBi₂Te₄ (Bartram et al., 2022), the only magnet or ternary, and one crystal's softer direction was threefold off (Froehlicher et al., 2017). Against breathing modes the normal stiffness was too low in 17 of 20 crystals, and most of its error is from Bi₂Te₃ and MnBi₂Te₄, whose measurements others contradict. The gap was 0.15 Å wider on average than 26 bulk crystals' (Crystallography Open Database), or 0.08 Å without the four whose outermost atoms are pnictogens. The work of separation missed its bar, and at 0.19 J/m² off in a change did no better than predicting none.", "properties": {"shear stiffness": {"bar": "met", "least_change_taken_as_resolved": "40%"}, "normal stiffness": {"bar": "missed, with an error in a change of 76% on all 20 crystals, against a bar of 28%, and 104% for predicting no change", "least_change_taken_as_resolved": "80%"}, "gap between the layers": {"bar": "missed, with an error in a change of 0.33 Å, against a bar of 0.15, and 0.64 for predicting no change", "least_change_taken_as_resolved": "0.35 Å"}}, "failed": {"work of separation": "an error in a change of 0.19 J/m², against a bar of 0.10 and 0.19 for predicting no change"}}, "start": "The layers began as they lie in a library's structure of the crystal, which a learned potential had relaxed. The library doesn't list that structure as measured. Their gap began at 2.55 Å. Once relaxed, they were pressed 1.2 Å closer and relaxed again, which led to the same energy, within 0.002 J/m².", "spins": "The spins began parallel. The cell's moment is 0.00 μB.", "k_mesh": [11, 11], "values": {"normal_stiffness_GPa_per_nm": 63.4, "breathing_mode_per_cm": 43.6, "breathing_mode_share_of_rigid_motion": 1.0, "shear_stiffness_GPa_per_nm": 25.4, "shear_modes_per_cm": [27.6, 27.6], "gap_between_outermost_nuclei_angstrom": 2.434, "nearest_atoms": "S–S", "nearest_distance_angstrom": 3.57, "work_of_separation_J_per_m2": 0.327, "rigid_pull_angstrom_and_J_per_m2": [[-0.356, 0.0567], [-0.176, 0.0119], [0.004, 0.0], [0.184, 0.0094], [0.364, 0.0314], [0.544, 0.0596], [0.724, 0.0899], [0.904, 0.1195], [1.084, 0.147]], "one_layer_as_it_lies_in_the_joint": {"method": "HSE06 without spin–orbit coupling", "band_gap_eV": 1.25}, "bilayer": {"method": "HSE06 without spin–orbit coupling", "band_gap_eV": 1.22}}, "structure_before_relaxing": {"lattice_angstrom": [[5.2891, 0.0, 0.0], [0.0, 5.2891, 0.0], [0.0, 0.0, 22.68]], "symbols": ["Cu", "S", "S", "Cr", "S", "S", "Cu", "Cu", "S", "S", "Cr", "S", "S", "Cu"], "positions_angstrom": [[2.645, 0.0, 8.776], [1.203, 1.203, 10.064], [4.086, 1.203, 7.489], [0.0, 0.0, 8.776], [4.086, 4.086, 10.064], [1.203, 4.086, 7.489], [0.0, 2.645, 8.776], [0.0, 2.645, 13.904], [3.848, 3.848, 15.191], [1.442, 3.848, 12.616], [2.645, 2.645, 13.904], [1.442, 1.442, 15.191], [3.848, 1.442, 12.616], [2.645, 0.0, 13.904]], "layer": [0, 0, 0, 0, 0, 0, 0, 1, 1, 1, 1, 1, 1, 1]}, "structure": {"lattice_angstrom": [[5.215, 0.0, 0.0], [0.0, 5.215, 0.0], [0.0, 0.0, 21.6]], "symbols": ["Cu", "S", "S", "Cr", "S", "S", "Cu", "Cu", "S", "S", "Cr", "S", "S", "Cu"], "positions_angstrom": [[2.607, 0.0, 8.304], [1.196, 1.196, 9.581], [4.012, 1.203, 7.023], [0.0, 0.0, 8.294], [4.018, 4.018, 9.581], [1.203, 4.012, 7.023], [0.0, 2.607, 8.304], [0.0, 2.607, 13.292], [3.811, 3.811, 14.573], [1.411, 3.804, 12.015], [2.607, 2.607, 13.302], [1.404, 1.404, 14.573], [3.804, 1.411, 12.015], [2.607, 0.0, 13.292]], "layer": [0, 0, 0, 0, 0, 0, 0, 1, 1, 1, 1, 1, 1, 1]}, "run_times": ["r²SCAN+rVV10 relaxation of the lattice in the DFT code, 2 runs (14 atoms): 106 to 341 s each on 16 vCPUs (AMD EPYC).", "r²SCAN+rVV10 relaxation, 3 runs (7 to 14 atoms): 23 to 90 s each on 16 vCPUs (AMD EPYC, Intel Xeon).", "r²SCAN+rVV10 single points, 54 runs (14 atoms): 14 to 198 s each on 16 vCPUs (AMD EPYC, Intel Xeon).", "r²SCAN+rVV10 band edges, 4 runs (7 to 14 atoms): 19 to 149 s each on 16 vCPUs (AMD EPYC, Intel Xeon).", "HSE06 band edges, 2 runs (7 to 14 atoms): 518 to 1,195 s each on 16 vCPUs (AMD EPYC)."]}